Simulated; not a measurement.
{"formula": "MgBeO2", "space_group": "Pna2_1", "property": "point defect", "of": {"defect": "interstitial Be"}, "method": {"name": "r²SCAN supercell at one k-point, searched from several starting structures in PBEsol, corrected for its size, and set against HSE06's band edges", "program": "VASP 6.6.1, with our DFT code for the band edges and the permittivity, and pydefect 0.10.1 for the correction"}, "notes": ["Charges from +2 to 0 were calculated, in a supercell of 128 atoms whose images lie 11.1 Å apart. There, at one mean-value k-point, away from Γ, VASP relaxed seven defect structures with PBEsol, and then, with r²SCAN, the best at each charge that the defect held. A relaxation stops, often at its first step in the second functional, once it is predicted to gain under 4 meV more in the first or 8 meV in the second, and that gain is counted. One that runs out of steps may have up to 50 meV left. The size correction (after Kumagai and Oba) uses a static permittivity of 6.5 to 7.8 by axis.", "The remaining notes are on the crystal's structure and ground state.", "The gap in r²SCAN is typically 20 to 30% too narrow, by our tests."], "caution": "Some of these results are doubtful; see the notes after them.", "values": {"host_band_gap_eV": 6.55, "stable_charges": [2, 1, 0], "further_charges_may_be_stable": true, "transition_levels": [{"charges": "+2/+1", "above_valence_band_eV": 5.41, "below_conduction_band_eV": 1.14}, {"charges": "+1/0", "above_valence_band_eV": 5.65, "below_conduction_band_eV": 0.9}], "formation_energy_with_fermi_level_at_valence_band_top_eV": {"+2": -5.81, "+1": -0.4, "0": 5.25}, "formation_energy_with_fermi_level_in_mid_gap_eV": 0.74, "growth_for_these_energies": {"favours_the_defect": "most", "chemical_potentials_from_elements_at_0_K_eV": {"Be": -0.01}, "in_equilibrium_with": ["the phases into which the crystal would decompose, in its place", "elemental Mg", "solid BeO from the Materials Project", "solid MgO from the Materials Project"]}, "opposite_growth": {"chemical_potentials_from_elements_at_0_K_eV": {"Be": -4.86}, "in_equilibrium_with": ["the phases into which the crystal would decompose, in its place", "O₂ gas at 1000 K and 1 bar", "solid BeO from the Materials Project"], "adds_to_formation_energy_eV": 4.85}, "unpaired_electrons": {"+2": 0, "+1": 1, "0": 0}, "capture_of_a_carrier": {"charge_before": 1, "captures": "hole", "zero_phonon_line_eV": 5.41, "relaxation_energy_eV": 2.26, "mean_phonon_energy_meV": 79, "huang_rhys_factor": 28.6, "classical_barrier_to_nonradiative_capture_eV": 1.1, "emission_peak_if_radiative_eV": 3.16, "emission_width_at_300_K_eV": 1.04}}, "structure": {"cell": {"a": 5.135, "b": 6.017, "c": 4.679}, "sites": [["Mg", "4a", 0.099, 0.1213, 0], ["Be", "4a", 0.0703, 0.6247, 0.0152], ["O", "4a", 0.0468, 0.5982, 0.3634], ["O", "4a", 0.1083, 0.1504, 0.4261]], "relaxed_in": "r²SCAN", "starting_structure": "a calculated one from the Alexandria database"}, "ground_state": {"method": "r²SCAN", "program": "our DFT code", "energy_above_hull_meV_per_atom": 103, "magnetic_order": "none"}, "notes_on_the_results": {"notes": ["Aligned by the mean electrostatic potential, HSE06's valence-band top lies 0.84 eV below r²SCAN's, and its conduction-band bottom 0.15 eV above r²SCAN's, whose gap is 5.56 eV with the supercell's settings. Unless it is said below, a deep level stays put while those edges move, so its depth changes by that edge's shift.", "At a charge of +2, it has 3 O at 1.52 to 1.55 Å. At a charge of +1, with one unpaired electron and 45% of the atoms' spin on one Be, it has 3 O at 1.57 to 1.65 Å. At a charge of 0, it has 2 O at 1.50 to 1.65 Å.", "These energies put the crystal 103 meV per atom above its competing phases of other formulas, so it is taken as level with them, which narrows the chemical potentials' range or fixes them. From its element at 0 K, whatever else that would form, it costs 0.01 eV less.", "At a charge of +1 the defect can capture a hole from the valence-band top, which frees 5.41 eV. The atoms then move, by 3.0 amu^½ Å in mass-weighted distance, and give 2.26 eV to phonons, so the emission peaks at 3.16 eV. Of that relaxation, 0.46 eV is the correction for the cell's size, mostly for the ions' polarisation beyond it. The motion and its forces are only those within the cell. By the forces that set off that motion, the phonons' mean energy is 79 meV, and so the Huang–Rhys factor is 29. That makes the band 0.99 eV wide at half its height in the cold, and 1.04 eV at 300 K. The two states' parabolas cross 1.1 eV up, which is the classical barrier to capture without light. Any error in HSE06's gap passes into these energies. Stiff modes rule the phonons' mean energy, so the Huang–Rhys factor is a lower bound. The hole is taken from its band's edge, though by this method it first traps itself in this crystal, by 0.82 eV, which would lower the zero-phonon line by as much. In our tests in GaN, this method's emission peaks were 0.15 to 0.9 eV too low.", "No run was made at a negative charge, since the search stops where PBEsol shows no level of the defect's own for more electrons, so such a state isn't ruled out.", "O₂ is taken as no richer than at 1000 K and 1 bar, and all else is at 0 K. With the Fermi level less than 2.90 eV above the valence-band top its energy is below zero, so it would form until it had pushed the Fermi level back. No growth is in equilibrium with so unstable a crystal. Its own atoms' chemical potentials are on average 0.10 eV higher than those that are used, and one element's may be many times that, which would shift the formation energies, but not the levels.", "Each charge's spin was chosen at a k-point that splits degenerate levels, and in PBEsol unless another came close there, so a higher one may be the true one. Only its likeliest places were calculated, so a lower one may have been missed. Only the nearest neighbours are listed, so longer bonds may be left out. HSE06 often makes so wide a gap too narrow, by a few tenths of an eV or, in the widest, by over 2 eV, so levels may lie further from one edge or both than is given, and one just inside the true gap may be missed. The edges' error also passes into the formation energies of charged states, and of those with a shallow or localised carrier."], "on_the_method": {"known_error": "This sort of defect wasn't checked systematically, but donors' levels deeper than 0.1 eV were 0.4 eV from measured ones on average, and anion vacancies' 0.6 eV; formation energies were 0.5 eV off for Schottky and Frenkel pairs, nearly all in halides, and a like calculation of neutral oxygen vacancies was 0.8 eV off."}}, "run_times": {"this_property": ["Our DFT code, r²SCAN single point (16 atoms, 72 k-points): 13 s on 4 vCPUs (Intel Xeon).", "Our DFT code, HSE06 single point with band energies (16 atoms, 36 k-points, bands at 1 k-point): 20 s on 16 vCPUs (Intel Xeon).", "Our DFT code, r²SCAN single point with band energies (16 atoms, 180 k-points, bands at 4 k-points): 17 s on 4 vCPUs (Intel Xeon).", "Our DFT code, r²SCAN DFPT Γ-point phonons, permittivity and Born charges with their ground state (16 atoms, 72 k-points, further k-points of its own for the field's response): 23 s on 16 vCPUs (AMD EPYC).", "pydefect, finite-size charge corrections, 9 runs: 2 to 3 s each on 4 vCPUs, summing to 22 s.", "Its runs, timed or not, include those on the perfect crystal, and any on an element, but not those behind its hull of competing phases."]}}